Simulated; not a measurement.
{"material": "amorphous Ge₂₃As₁₇Se₆₀", "nominal_atomic_percent": {"As": 17.0, "Ge": 23.0, "Se": 60.0}, "how_its_cells_were_made": "A learned potential (a NEP) cooled 6 melts of about 100 atoms (starting temperature 1200 K) at 0.7 K/ps, under 0.3 GPa, and another, PET-MAD, annealed them. VASP, in r²SCAN+rVV10 without spin, then relaxed each glass's atoms and volume at 0 K. The melts were cooled under a load, which was chosen to bring six trial glasses near their measured densities. So fast a quench leaves more disorder than a real glass has, and the composition may really crystallise or unmix.", "cell": "Number 2 of 6. One cell's values scatter about the glass's.", "atoms_in_the_cell": {"As": 18, "Ge": 24, "Se": 62}, "structure": {"method": "A learned potential's quench, last relaxed in r²SCAN+rVV10 by our DFT code.", "cubic_cell_side_angstrom": 14.719, "positions_angstrom": {"As": [[4.73, 6.53, 12.99], [7.37, 8.91, 11.83], [9.85, 8.61, 3.31], [7.28, 11.35, 4.43], [10.16, 5.34, 10.3], [0.21, 1.13, 4.86], [2.39, 10.62, 6.28], [6.62, 14.15, 11.02], [1.88, 7.35, 9.11], [14.54, 3.01, 6.5], [8.79, 1.92, 10.66], [12.31, 5.7, 9.12], [3.67, 7.52, 7.42], [11.8, 7.11, 3.15], [2.12, 8.77, 13.61], [1.54, 4.9, 8.91], [1.32, 1.79, 11.42], [11.28, 13.33, 9.76]], "Ge": [[8.51, 5.88, 4.35], [3.92, 3.64, 0.39], [11.6, 14.07, 6.07], [0.5, 8.36, 2.92], [14.38, 11.26, 0.69], [11.1, 0.95, 10.67], [2.62, 5.46, 12.4], [8.91, 13.95, 1.97], [12.89, 2.28, 9.61], [9.35, 11.31, 7.52], [12.8, 13.79, 2.9], [1.04, 6.16, 5.76], [6.28, 8.87, 6.79], [1.71, 12.91, 12.75], [9.92, 1.56, 14.06], [12.6, 7.85, 0.95], [4.81, 11.04, 12.64], [9.72, 8.3, 14.09], [3.18, 0.4, 10.64], [10.5, 8.73, 9.84], [5.74, 3.86, 3.53], [9.23, 2.71, 2.84], [4.18, 12.82, 4.99], [3.47, 1.29, 3.1]], "Se": [[3.41, 9.38, 11.64], [11.74, 0.52, 12.94], [12.56, 7.71, 10.46], [9.26, 13.54, 8.46], [2.72, 4.72, 6.75], [14.69, 11.3, 13.03], [12.28, 2.67, 7.32], [7.57, 10.15, 8.45], [13.96, 4.82, 5.0], [0.23, 7.7, 7.41], [8.97, 3.21, 12.67], [3.34, 4.31, 10.4], [9.58, 11.63, 5.16], [3.15, 13.69, 3.06], [4.25, 1.37, 0.86], [5.74, 7.11, 8.53], [13.38, 4.3, 10.81], [9.0, 7.08, 9.07], [12.25, 10.25, 0.86], [8.5, 6.89, 2.2], [9.13, 3.61, 8.97], [8.06, 0.22, 14.7], [10.02, 4.04, 4.62], [0.88, 7.06, 12.32], [6.64, 10.08, 13.83], [10.88, 2.8, 1.13], [5.71, 11.93, 10.64], [3.57, 12.34, 14.19], [3.92, 9.92, 7.99], [12.85, 1.34, 3.66], [8.13, 6.9, 12.88], [3.94, 4.91, 2.41], [2.3, 12.9, 10.48], [9.34, 7.76, 5.55], [14.51, 13.57, 1.28], [12.92, 13.36, 7.98], [1.5, 2.6, 3.45], [11.57, 6.77, 13.87], [6.44, 13.3, 5.53], [6.2, 0.05, 8.69], [3.72, 7.53, 0.2], [9.63, 9.96, 11.74], [4.96, 0.64, 12.18], [4.1, 1.15, 8.59], [1.36, 10.45, 2.17], [0.91, 0.37, 13.33], [11.11, 13.46, 1.27], [5.13, 1.9, 4.68], [8.84, 0.62, 3.88], [0.05, 0.83, 9.6], [1.81, 4.0, 14.1], [6.39, 5.33, 5.27], [2.28, 7.46, 4.18], [13.05, 12.48, 4.81], [2.7, 12.98, 6.81], [0.1, 7.03, 1.02], [5.63, 4.42, 13.67], [7.35, 3.67, 1.79], [3.96, 10.53, 4.41], [13.32, 8.55, 4.35], [7.58, 11.98, 2.13], [11.34, 10.2, 8.19]]}}, "density": {"method": "The volume that VASP's r²SCAN+rVV10 gave after the learned potential's quench.", "known_error": "It was about 4% under the measured density in 32 chalcogenide glasses and films.", "g_per_cm3": 4.16}, "thermal_conductivity": {"method": "Calculated by the harmonic theory of Allen and Feldman, in r²SCAN+rVV10 without spin, by our plane-wave PAW DFT code. That relaxed the cell's atoms again at its volume, to 0.003 eV/Å, and found its force constants by perturbation theory, at 300 eV and Γ. They were interpolated to 4×4×4 wavevectors, with the long-ranged forces of the Born charges. A mode's diffusivity sums its couplings to the others by the heat flux, and we gave that sum's delta function a Gaussian's standard deviation of 0.39 meV, which is four spacings of the lower half of the modes. The modes have Bose–Einstein statistics, and the structure is frozen at every temperature. Anharmonicity, the long free paths of sound waves, any electrons' heat and a film's interfaces are left out.", "known_error": "It usually reads low, and it failed its check on changes. For about 35 chalcogenide glasses and films at room temperature, it gave a median of about 0.75 of the measured value, and 0.6 to 1.15 for eight in ten. Most bulk selenides read about 0.7, as did Ge₂Sb₂Te₅, the best-measured film, while one laboratory's films and two Te-rich glasses mostly read high. It followed the changes among bulk Ge–Ga–Se glasses, but among like tellurides it did worse than assuming none. Other temperatures are unchecked, and many such glasses soften or crystallise below 600 K.", "at_300_k_w_per_m_k": 0.148, "along_x_y_and_z_at_300_k_w_per_m_k": [0.142, 0.16, 0.144], "by_temperature_w_per_m_k": {"100 K": 0.132, "150 K": 0.141, "200 K": 0.145, "250 K": 0.147, "300 K": 0.148, "400 K": 0.15, "500 K": 0.15, "600 K": 0.151}}, "dielectric_response": {"method": "Perturbation theory in r²SCAN+rVV10 by our DFT code, on one shifted k-point, with the ions' part from the harmonic modes at Γ. One soft mode can dominate that part in a cell.", "known_error": "These weren't checked against measurements, and defect levels in a quenched cell's gap can inflate them. In 99 chalcogenide cells the electronic constant was a median 6% above that of a method in VASP, and the static one 9%.", "electronic_dielectric_constant": 6.57, "static_dielectric_constant": 9.17, "mean_born_charges_e": {"As": 1.17, "Ge": 2.29, "Se": -1.23}}, "run_times": ["r²SCAN+rVV10 relaxation, perturbation theory with a field and Allen–Feldman sums in our DFT code (104 atoms): 2,476 s on 16 vCPUs (AMD EPYC)."]}